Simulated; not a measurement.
{"material": "amorphous Al₂₉Ta₂₇Hf₂₅Si₁₉ oxide", "nominal_atomic_percent": {"Al": 9.7, "Hf": 8.36, "O": 66.56, "Si": 6.35, "Ta": 9.03}, "how_its_cells_were_made": "The learned potential PET-MAD-S 1.6 cooled 6 melts of about 98 atoms (starting temperature 4100 to 4500 K) at 90 to 99 K/ps, with its pressure corrected to DFT's, to 45% of their starting temperature, and then to 300 K in a few ps. VASP, in r²SCAN+rVV10 without spin, then relaxed each glass's atoms and volume at 0 K. Springs kept the hot anions from pairing. So fast a quench leaves more disorder than a real glass has, and the composition may really crystallise or unmix.", "cell": "Number 2 of 6. One cell's values scatter about the glass's.", "atoms_in_the_cell": {"Al": 10, "Hf": 8, "O": 65, "Si": 7, "Ta": 8}, "structure": {"method": "A learned potential's quench, last relaxed in r²SCAN+rVV10 by our DFT code.", "cubic_cell_side_angstrom": 10.501, "positions_angstrom": {"Al": [[0.14, 2.83, 2.13], [5.93, 2.6, 7.56], [0.62, 2.66, 5.39], [5.79, 5.75, 7.15], [4.18, 2.27, 9.94], [9.58, 10.48, 3.07], [10.24, 5.38, 3.91], [1.15, 0.48, 0.55], [4.9, 7.71, 2.01], [1.96, 8.13, 0.88]], "Hf": [[1.62, 8.17, 3.83], [2.79, 3.89, 7.24], [10.42, 6.01, 1.08], [4.31, 1.16, 5.18], [7.72, 2.75, 10.47], [8.92, 9.4, 0.23], [7.24, 6.38, 3.6], [3.54, 5.38, 9.9]], "O": [[6.11, 0.56, 4.08], [7.57, 0.61, 0.36], [3.74, 5.68, 5.31], [5.23, 9.18, 8.43], [2.01, 6.5, 0.14], [3.33, 4.74, 2.84], [2.05, 3.86, 5.19], [0.54, 10.35, 7.04], [9.02, 5.91, 2.67], [3.15, 7.93, 2.22], [5.86, 2.47, 9.3], [6.17, 4.85, 2.84], [7.34, 4.84, 0.01], [7.74, 8.69, 7.15], [4.33, 5.23, 8.04], [6.61, 6.71, 8.49], [7.21, 8.63, 9.77], [6.82, 4.12, 7.35], [8.33, 1.31, 3.16], [6.68, 7.3, 1.81], [1.04, 2.67, 7.19], [8.78, 2.29, 8.81], [6.49, 2.4, 1.75], [7.55, 3.18, 4.85], [8.98, 10.17, 4.86], [9.51, 10.12, 8.89], [3.76, 0.78, 9.05], [2.6, 8.98, 8.4], [3.14, 8.24, 5.04], [4.42, 3.97, 0.52], [9.98, 4.04, 5.02], [0.23, 1.95, 3.72], [1.62, 1.71, 1.86], [10.12, 0.19, 1.34], [1.39, 6.11, 4.15], [10.35, 5.25, 9.79], [9.43, 5.0, 7.47], [7.5, 8.21, 4.36], [0.96, 1.28, 9.53], [8.16, 9.53, 2.23], [6.75, 5.65, 5.54], [8.89, 7.25, 0.34], [2.6, 9.92, 0.82], [9.38, 1.84, 6.21], [4.54, 2.69, 3.89], [0.85, 10.07, 3.44], [5.23, 7.36, 6.51], [2.95, 3.42, 9.2], [0.61, 7.7, 2.02], [5.2, 9.64, 1.77], [9.34, 2.91, 1.02], [1.65, 5.45, 7.85], [0.64, 8.96, 10.29], [10.4, 7.36, 7.95], [8.99, 6.26, 5.11], [2.18, 1.42, 4.98], [3.29, 0.27, 3.23], [5.19, 7.24, 3.76], [4.22, 1.5, 1.1], [0.52, 4.51, 2.4], [0.13, 8.19, 5.16], [6.55, 1.27, 6.56], [4.91, 6.74, 0.27], [4.36, 2.68, 6.67], [3.94, 10.35, 6.55]], "Si": [[0.12, 5.73, 8.28], [6.59, 8.38, 8.26], [3.88, 10.01, 8.11], [2.66, 5.04, 4.26], [4.37, 7.23, 5.18], [1.71, 1.0, 3.47], [3.84, 0.06, 1.69]], "Ta": [[6.85, 0.49, 2.16], [0.71, 9.03, 8.34], [7.81, 1.35, 5.14], [8.82, 8.36, 5.59], [7.01, 6.64, 0.02], [4.95, 3.62, 2.36], [8.29, 4.55, 6.03], [10.26, 1.43, 8.09]]}}, "density": {"method": "The volume that VASP's r²SCAN+rVV10 gave after the learned potential's quench.", "known_error": "It was 4% from the measured density (root mean square) in 45 oxide glasses and dense films.", "g_per_cm3": 6.28}, "thermal_conductivity": {"method": "Calculated by the harmonic theory of Allen and Feldman, in r²SCAN+rVV10 without spin, by our plane-wave PAW DFT code. That relaxed the cell's atoms again at its volume, to 0.003 eV/Å, and found its force constants by perturbation theory, at 500 eV and Γ. They were interpolated to 4×4×4 wavevectors, with the long-ranged forces of the Born charges. A mode's diffusivity sums its couplings to the others by the heat flux, and we gave that sum's delta function a Gaussian's standard deviation of 1.4 meV, which is four spacings of the lower half of the modes. The modes have Bose–Einstein statistics, and the structure is frozen at every temperature. Anharmonicity, the long free paths of sound waves, any electrons' heat and a film's interfaces are left out.", "known_error": "It usually reads low, and it failed its check on films. For about 55 bulk oxide glasses at room temperature, it gave a median 0.8 of the measured value, and 0.65 to 1.1 for eight in ten. About a quarter of those were measured as diffusivities, which we multiplied by our own heat capacities. For 19 oxide and nitride films the median was 0.8 too, but that range was 0.5 to 1.6, and it predicted the changes between one laboratory's films no better than assuming none. In–Zn and In–Ga–Zn oxides read 0.45 to 0.75, and no oxide of Hf or Zr could be checked. Other temperatures are nearly unchecked, and the cold values can be much lower still, as Si₃N₄'s was at 100 K.", "at_300_k_w_per_m_k": 0.814, "along_x_y_and_z_at_300_k_w_per_m_k": [0.875, 0.771, 0.797], "by_temperature_w_per_m_k": {"100 K": 0.381, "150 K": 0.538, "200 K": 0.658, "250 K": 0.747, "300 K": 0.814, "400 K": 0.903, "500 K": 0.956, "600 K": 0.989}}, "dielectric_response": {"method": "Perturbation theory in r²SCAN+rVV10 by our DFT code, on a shifted 2×2×2 mesh, with the ions' part from the harmonic modes at Γ. One soft mode can dominate that part in a cell.", "known_error": "These weren't themselves checked against measurements. In 356 oxide cells both constants were a median 2% above those of a method in VASP, whose static constant erred by about 25% against measured oxides. That one was 1.6 to 1.8 times too high for five of nine films with much La or Zr, and only 0.4 to 0.6 of the four highest measured constants, those of Nb₂O₅, SrTa₂O₆, LaLuO₃ and a bismuth borate.", "electronic_dielectric_constant": 3.64, "static_dielectric_constant": 15.7, "mean_born_charges_e": {"Al": 3.01, "Hf": 5.07, "O": -2.16, "Si": 3.71, "Ta": 5.48}}, "run_times": ["r²SCAN+rVV10 relaxation, perturbation theory with a field and Allen–Feldman sums in our DFT code (98 atoms): 487 s on 16 vCPUs (AMD EPYC)."]}